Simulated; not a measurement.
{"formula": "Sr2Ag2NiO2Se2", "space_group": "I4/mmm", "property": "band gap and magnetic moments under pressure", "method": {"name": "r²SCAN, from cells of slightly less and more volume with the shape and atoms relaxed, at 0 K", "program": "dft", "known_error": "In our tests of r²SCAN on nine mostly stiff crystals without moments, the gap's dE/d ln V was on average 1.0 eV from the measured one and its dE/dP 7 meV per GPa, though a soft crystal's error per GPa can be many times that, and those tests say nothing of a magnet's slopes."}, "notes": ["The remaining notes are on the crystal's structure and ground state.", "r²SCAN can choose the wrong magnetic order, or give one to a crystal that really has none."], "caution": "Some of these results are doubtful; see the notes after them.", "structure": {"cell": {"a": 4.102, "c": 19.357}, "sites": [["Ag", "4d", 0, 0.5, 0.25], ["Sr", "4e", 0, 0, 0.4187], ["Ni", "2a", 0, 0, 0], ["O", "4c", 0, 0.5, 0], ["Se", "4e", 0, 0, 0.1537]], "relaxed_in": "r²SCAN", "starting_structure": "a calculated one from the Open Quantum Materials Database"}, "values": {"gap_slope_with_pressure_meV_per_GPa": -11.1, "gap_slope_with_log_volume_eV": 0.79, "least_direct_gap_slope_with_log_volume_eV": 1.0, "log_moment_slope_with_log_volume": 0.1, "hydrostatic_bulk_modulus_GPa": 71.1}, "ground_state": {"method": "r²SCAN", "program": "dft", "energy_above_hull_meV_per_atom": 22, "band_gap_eV": 0.66, "magnetic_order": "antiferromagnetic"}, "notes_on_the_results": {"notes": ["With 2% less and more volume (steps of 0.02 in ln V), and the shape and atoms relaxed, in the same magnetic order, the pressure changes by +1.48 and −1.36 GPa, which is a bulk modulus of 71.1 GPa. Each 1% of volume changes a by 0.19% and c by 0.61%.", "The r²SCAN gap changes by −16 meV when squeezed and by +16 meV when stretched, so dE/d ln V is 0.79 eV and dE/dP is −11.1 meV per GPa.", "The least direct gap changes by −24 meV when squeezed and by +17 meV when stretched, so its dE/d ln V is 1.00 eV and its dE/dP is −14.1 meV per GPa.", "The integral of the spin density's size, which is 0.20 μB per atom, changes by −0.21% when squeezed and by +0.19% when stretched, so d ln m/d ln V is 0.10.", "A slope of under 1 eV in the volume is within the method's error, so even its sign is unsure.", "The remaining notes are on the crystal's structure and ground state.", "Without a U, the gap in r²SCAN of a compound with moments on an open d shell can be several times too narrow."]}, "run_times": {"this_property": ["r²SCAN relaxation in a fixed cell, 6 runs (18 atoms, 128 k-points, spin-polarised): from 23 s (1 step) to 2.9 min (4 steps) on 16 vCPUs (AMD EPYC), summing to 5.9 min.", "r²SCAN single point with band energies, 3 runs (18 atoms, 128 k-points, bands at 52 k-points, spin-polarised): 31 to 34 s each on 16 vCPUs (AMD EPYC), summing to 98 s.", "Together these used 2.0 vCPU-hours."]}}